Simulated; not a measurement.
{"formula": "Fe2Ni9Ir", "space_group": "P4/mmm", "property": "electric field gradients and quadrupole couplings", "method": {"name": "r²SCAN", "program": "our DFT code", "known_error": "These runs use our DFT code's usual PAW data, as the ground state did."}, "notes": ["The gradients are for atoms at rest. Vzz is the tensor's principal value of largest size. A coupling is the size of eQVzz/h, for the isotope's tabulated quadrupole moment Q (Stone, IAEA, INDC(NDS)-0833, 2021). A site's number counts its element's sites in the structure's order.", "Spin–orbit coupling is left out, which can move the gradients at and beside Ir. In our tests it moved some heavy elements' by next to nothing, and Bi's in Bi₂Se₃ by over half.", "The gradients are those of the magnetic state, whose order, uneven filling of the orbitals or slight distortion can give a site a gradient or an asymmetry that the structure's symmetry forbids. Where it makes a site's atoms differ, the largest is given. An NQR line leaves out the hyperfine field of that order, which would split it.", "The remaining notes are on the crystal's structure and ground state.", "r²SCAN puts the magnetic metals Cr, Fe and Co too low in energy beside many of their compounds, so one that has been made can seem unstable, most of all where that element is among its competing phases.", "The magnetic orders were compared without spin–orbit coupling, which is strong on Ir, and can change which is lowest.", "r²SCAN can give a metal moments that are too large, or that the real one lacks, and can choose the wrong order."], "caution": "Some of these results are doubtful; see the notes after them.", "structure": {"cell": {"a": 3.542, "c": 10.651}, "sites": [["Fe", "2g", 0, 0, 0.337], ["Ni", "1c", 0.5, 0.5, 0], ["Ni", "2e", 0, 0.5, 0.5], ["Ni", "2h", 0.5, 0.5, 0.3357], ["Ni", "4i", 0, 0.5, 0.1725], ["Ir", "1a", 0, 0, 0]], "relaxed_in": "r²SCAN", "starting_structure": "a calculated one from the Alexandria database"}, "values": {"sites": {"Fe": {"Vzz_1e21_V_per_m2": -0.94, "asymmetry": 0.0}, "Ni1": {"Vzz_1e21_V_per_m2": 1.75, "asymmetry": 0.0, "isotope": "61Ni", "quadrupole_coupling_size_MHz": 6.87, "highest_NQR_line_MHz": 3.43}, "Ni2": {"Vzz_1e21_V_per_m2": 1.38, "asymmetry": 0.28, "isotope": "61Ni", "quadrupole_coupling_size_MHz": 5.39, "highest_NQR_line_MHz": 2.73}, "Ni3": {"Vzz_1e21_V_per_m2": 1.19, "asymmetry": 0.0, "isotope": "61Ni", "quadrupole_coupling_size_MHz": 4.67, "highest_NQR_line_MHz": 2.34}, "Ni4": {"Vzz_1e21_V_per_m2": 1.57, "asymmetry": 0.18, "isotope": "61Ni", "quadrupole_coupling_size_MHz": 6.16, "highest_NQR_line_MHz": 3.1}, "Ir": {"Vzz_1e21_V_per_m2": -5.82, "asymmetry": 0.0, "Vzz_axis": "along c", "isotope": "191Ir", "quadrupole_coupling_size_MHz": 115, "highest_NQR_line_MHz": 57.4}}}, "ground_state": {"method": "r²SCAN", "program": "our DFT code", "energy_above_hull_meV_per_atom": 26, "magnetic_order": "ferromagnetic"}, "notes_on_the_results": {"notes": ["By Löwdin's projections in our DFT code, Ir's d orbitals hold 8.13 electrons, and dxy + dx²−y² − (dxz + dyz)/2 − dz² is −0.06, with z along the axis of Vzz. These counts move charge from anions to cations, so they compare only between sites with like neighbours, and to about 0.03 electron. A positive imbalance makes Vzz more positive, but uneven p orbitals, which aren't counted, often outweigh it.", "The gradient at Ir is less sure than the known error says.", "The gradient at Ni1, Ni2, Ni3 and Ni4 is less sure than the known error says. In our repeats of gradients over 0.3 × 10²¹ V/m² that passed our other checks, our DFT code's and VASP's sizes differed by over a quarter at 17 of 48 sites of Ni, against 4% of the sites of most other elements.", "At Fe, Ni1, Ni2, Ni3 and Ni4, a coarser mesh of k-points may change the gradient by up to a quarter, or by 0.04 × 10²¹ V/m² where it is small."]}, "run_times": {"this_property": ["Our DFT code, r²SCAN single point with electric field gradients, 3 runs (12 atoms, 1,296 k-points, spin-polarised): 2.7 to 5.3 min each on 4 vCPUs (Intel Xeon), summing to 11 min.", "Our DFT code, r²SCAN search for the lowest filling of the orbitals with electric field gradients (12 atoms, 1,296 k-points, spin-polarised): 5.4 min on 4 vCPUs (Intel Xeon).", "Our DFT code, r²SCAN single point with electric field gradients on a coarser k-mesh as a check (12 atoms, 726 k-points, spin-polarised): 78 s on 4 vCPUs (Intel Xeon).", "Our DFT code, r²SCAN single point (12 atoms, 726 k-points, spin-polarised): 29 s on 16 vCPUs (AMD EPYC).", "Together these used 79 vCPU-minutes."]}}